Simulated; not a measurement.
{"material": "amorphous SiO₂/largely crystalline HfO₂ with an oxide layer of 75% Ta and 25% Ba", "family": "dipole layers between amorphous silica and largely crystalline hafnia", "design": {"dopant": "Ta", "codopant": "Ba", "share": 25}, "added_cations_1e14_per_cm2": {"Ba": 1.81, "Ta": 5.44}, "method": "Learned potentials made this structure. NEP89 quenched the two films, and PET-MAD relaxed them, and then, with every mass set to 25 u, melted the middle of the stack at 5000 K, held it at 3200 K for 4.5 ps, cooled it to 1400 K in 9 ps and then to 100 K, and relaxed it. r²SCAN at 500 eV (PAW, Γ point, dipole correction) then relaxed it for up to 12 steps, towards 0.12 eV/Å. Atoms tagged 0 stayed where the potentials put them, and those tagged 2 moved as one body. The undoped stacks' and crystalline oxides' values were calculated beforehand in the DFT code, with the same PAW files. A threshold shift is the vacuum step of a blank, which is the same stack with a layer of HfO₂, less this stack's.", "check_against_measurements": "This method missed its check: for six elements, differences between mean shifts were 0.32 V off, where 0.25 was allowed and predicting no change gives 0.44. That supports a large change's direction, and not its size. The other quantities are unchecked. No measured shift was compared for Ba.", "limits": "There is no silicon channel, gate metal or fixed charge, and the layer was put at the interface by hand. The potentials have no explicit long-range electrostatics. PET-MAD's energies favour large dipoles more than r²SCAN's do, so it probably exaggerates differences between layers. The slab's free faces can set its gap. The melt's height is fixed by an assumed volume for each oxide, which the added thickness mostly repeats.", "note": "This is one small glass. Its step scatters from glass to glass by 0.6 to 1.2 V, depending on the layer, so only the mean of many is a prediction. A state's shares are as the DFT code divides it among the atoms, and another division would give other shares.", "zero_of_the_shifts": "The blank only adds HfO₂ to HfO₂, which should shift nothing, yet its vacuum step lies 0.26 ± 0.05 V from that of the stack with no layer, for an unknown cause. So the zero of these shifts is unsure by about that much, and those from the blank were mostly more negative than the measured ones.", "threshold_shift_of_all_cells_V": {"mean": -0.51, "standard_error": 0.082, "cells": 127, "mean_from_the_stack_with_no_layer": -0.246}, "r2SCAN": {"vacuum_step_hafnia_less_silica_eV": -1.948, "slab_gap_eV": 3.443, "highest_filled_state_shares": {"O": 0.93, "Si": 0.04, "Hf": 0.0, "Ta": 0.01, "Ba": 0.02}, "lowest_empty_state_shares": {"O": 0.38, "Si": 0.0, "Hf": 0.38, "Ta": 0.24, "Ba": 0.0}, "threshold_shift_V": 0.982, "largest_force_left_eV_per_angstrom": 0.072, "dopants": {"Ba": {"effective_coordination_number": 5.82, "oxygen_bond_angstrom": 2.728, "share_of_its_oxygens_on_Si": 0.27, "share_of_its_oxygens_on_Hf": 0.47}, "Ta": {"effective_coordination_number": 4.61, "oxygen_bond_angstrom": 1.92, "share_of_its_oxygens_on_Si": 0.23, "share_of_its_oxygens_on_Hf": 0.58}}, "Si_O_Si_bridges": 42, "oxygens_on_one_Si": 12, "O_O_bonds": 0}, "HSE06_on_that_structure": {"vacuum_step_hafnia_less_silica_eV": -2.116, "slab_gap_eV": 4.484}, "structure_from_the_learned_potentials": {"cell_angstrom": [10.5, 10.5, 30.0], "elements": "O Si Si Si O O O Si O O O O O O O Si O O Si Si O O Si O O Si O O Si O Si O Si O Si O O O Si O O O O O Si Si O O O Si O O O O Si O O Si O O O O O Si O Si O Si Si Si O O O O Hf O O O Hf Hf O Hf O Hf Hf O O Hf O O O O Hf O O O O Hf Hf O O O Hf O O Hf O O O O Hf O Hf Hf O O Hf Hf Hf O O O O O O O O O Hf O O Hf Hf Hf Hf O O O O Hf O O O O O O Ta O O O O O O Ta O O Ta Ta O Ba O O Ta Ta Ba O O O O", "tags": "0001010110010101001110110111000101111000000100001001010101111010110001011212121111122222121211121222222211212221121212112122121111212212112221111111111111111111111111111", "positions_angstrom": [[7.743, 0.365, 5.706], [9.655, 6.299, 8.324], [7.18, 1.645, 6.581], [9.059, 6.77, 11.347], [1.966, 5.513, 5.908], [2.337, 3.322, 9.805], [10.245, 7.582, 7.54], [2.426, 9.684, 10.423], [2.322, 0.766, 10.841], [6.762, 8.245, 5.511], [7.498, 1.3, 8.159], [7.21, 2.053, 14.865], [8.402, 5.485, 7.674], [3.113, 4.378, 17.681], [0.429, 5.288, 8.246], [6.758, 2.131, 13.312], [3.124, 0.401, 6.932], [3.268, 7.054, 7.67], [1.269, 7.761, 12.221], [4.045, 7.336, 11.185], [5.274, 7.223, 12.235], [9.973, 4.476, 5.954], [5.69, 8.396, 13.282], [9.787, 9.992, 15.787], [5.882, 6.712, 7.499], [7.935, 4.655, 13.18], [8.358, 8.152, 11.046], [7.396, 10.278, 10.276], [1.796, 0.036, 7.802], [5.55, 1.588, 6.381], [4.544, 6.226, 8.257], [10.494, 6.744, 12.134], [3.195, 3.532, 8.349], [9.328, 6.273, 9.865], [9.618, 2.298, 12.344], [0.047, 1.575, 13.405], [7.992, 5.906, 12.181], [1.057, 1.199, 8.697], [6.973, 10.341, 8.708], [4.412, 6.795, 5.372], [4.245, 4.676, 7.874], [9.366, 8.758, 5.52], [4.045, 2.17, 8.457], [3.571, 4.632, 15.143], [7.913, 9.271, 6.1], [8.308, 4.665, 6.277], [7.144, 5.593, 5.473], [2.264, 9.379, 8.848], [6.647, 3.721, 12.907], [2.872, 6.86, 6.092], [5.365, 10.351, 8.35], [4.493, 6.474, 9.869], [7.734, 9.245, 7.749], [3.799, 8.911, 10.818], [6.051, 6.814, 5.887], [0.031, 2.317, 10.94], [7.751, 3.126, 6.251], [8.022, 9.591, 11.667], [5.304, 1.373, 13.243], [1.209, 8.431, 13.673], [7.83, 5.2, 14.721], [1.903, 3.441, 7.337], [5.434, 8.502, 18.513], [0.908, 4.65, 6.814], [2.63, 6.862, 11.912], [4.251, 4.855, 16.539], [0.64, 10.018, 6.831], [0.274, 8.526, 6.34], [4.538, 0.976, 7.499], [1.419, 1.97, 10.106], [1.712, 7.989, 5.702], [9.341, 9.897, 12.564], [9.606, 1.036, 18.365], [2.2, 5.833, 22.807], [8.792, 9.927, 17.461], [10.174, 2.338, 22.6], [7.36, 7.56, 17.059], [2.201, 9.333, 22.81], [10.032, 1.942, 20.417], [9.695, 5.325, 20.458], [2.906, 2.447, 19.489], [7.216, 7.242, 19.139], [2.727, 6.277, 19.388], [3.667, 9.332, 24.207], [6.331, 0.589, 23.105], [7.446, 2.34, 22.808], [4.919, 5.838, 22.623], [6.331, 7.587, 23.106], [6.136, 3.831, 20.901], [4.962, 0.586, 24.58], [0.377, 2.05, 16.038], [7.777, 4.089, 24.624], [5.506, 9.46, 20.374], [0.81, 4.068, 20.982], [5.761, 5.772, 19.157], [7.444, 9.338, 22.81], [7.676, 9.23, 19.472], [3.667, 2.332, 24.207], [8.924, 2.337, 24.188], [10.216, 7.587, 24.555], [7.776, 0.59, 24.623], [10.172, 5.836, 22.6], [3.666, 5.832, 24.205], [4.918, 9.338, 22.624], [8.726, 7.109, 20.612], [6.318, 1.963, 16.634], [2.519, 7.582, 24.624], [0.424, 5.639, 18.975], [2.519, 4.082, 24.623], [4.962, 7.584, 24.58], [1.087, 0.582, 23.088], [1.598, 7.036, 16.773], [0.191, 10.208, 14.039], [1.087, 4.082, 23.085], [1.068, 0.542, 20.928], [2.518, 0.582, 24.628], [4.686, 2.265, 20.496], [8.924, 5.836, 24.188], [6.846, 3.994, 18.988], [8.724, 3.592, 20.127], [10.217, 4.084, 24.556], [3.906, 0.212, 20.091], [10.214, 0.587, 24.556], [4.962, 4.086, 24.581], [3.784, 8.127, 20.784], [4.92, 2.339, 22.624], [10.032, 8.536, 18.586], [0.874, 7.998, 20.863], [9.466, 9.051, 20.587], [7.961, 2.958, 17.463], [2.202, 2.331, 22.809], [4.416, 6.212, 20.581], [1.086, 7.583, 23.085], [8.923, 9.336, 24.188], [2.371, 9.485, 20.531], [7.446, 5.838, 22.808], [6.166, 7.542, 20.99], [4.26, 9.515, 16.017], [7.777, 7.587, 24.622], [6.331, 4.088, 23.106], [10.172, 9.337, 22.6], [9.906, 4.632, 16.508], [2.157, 9.099, 18.616], [3.596, 4.334, 20.729], [9.632, 7.117, 15.612], [6.798, 9.41, 12.714], [1.273, 7.386, 18.451], [8.048, 1.678, 12.322], [6.992, 0.088, 16.986], [5.689, 4.14, 16.934], [6.128, 0.717, 21.055], [8.945, 0.466, 20.906], [4.342, 9.275, 13.464], [9.899, 2.864, 17.259], [0.632, 2.999, 18.703], [2.269, 0.448, 14.427], [5.397, 8.148, 16.577], [4.081, 0.366, 14.442], [4.493, 1.546, 15.921], [2.396, 0.956, 17.396], [4.52, 6.532, 16.712], [1.172, 8.918, 11.104], [8.511, 5.988, 16.29], [2.204, 4.232, 19.355], [1.308, 5.46, 14.667], [5.714, 2.303, 18.761], [9.342, 3.84, 12.898], [8.253, 5.585, 18.444], [6.1, 7.89, 14.769]]}, "structure_after_r2SCAN": {"cell_angstrom": [10.5, 10.5, 30.0], "elements": "O Si Si Si O O O Si O O O O O O O Si O O Si Si O O Si O O Si O O Si O Si O Si O Si O O O Si O O O O O Si Si O O O Si O O O O Si O O Si O O O O O Si O Si O Si Si Si O O O O Hf O O O Hf Hf O Hf O Hf Hf O O Hf O O O O Hf O O O O Hf Hf O O O Hf O O Hf O O O O Hf O Hf Hf O O Hf Hf Hf O O O O O O O O O Hf O O Hf Hf Hf Hf O O O O Hf O O O O O O Ta O O O O O O Ta O O Ta Ta O Ba O O Ta Ta Ba O O O O", "tags": "0001010110010101001110110111000101111000000100001001010101111010110001011212121111122222121211121222222211212221121212112122121111212212112221111111111111111111111111111", "positions_angstrom": [[7.743, 0.365, 5.706], [9.655, 6.299, 8.324], [7.18, 1.645, 6.581], [9.219, 6.858, 11.325], [1.966, 5.513, 5.908], [2.37, 3.356, 9.801], [10.245, 7.582, 7.54], [2.519, 9.728, 10.395], [2.424, 0.814, 10.792], [6.762, 8.245, 5.511], [7.498, 1.3, 8.159], [7.418, 2.142, 14.73], [8.402, 5.485, 7.674], [3.467, 4.424, 17.538], [0.429, 5.288, 8.246], [6.909, 2.262, 13.198], [3.124, 0.401, 6.932], [3.268, 7.054, 7.67], [1.392, 7.85, 12.23], [4.146, 7.391, 11.16], [5.42, 7.275, 12.153], [9.973, 4.476, 5.954], [5.897, 8.42, 13.198], [10.014, 10.057, 15.697], [5.882, 6.712, 7.499], [8.071, 4.79, 13.122], [8.707, 8.304, 10.944], [7.447, 10.305, 10.259], [1.796, 0.036, 7.802], [5.55, 1.588, 6.381], [4.544, 6.226, 8.257], [10.653, 6.798, 12.109], [3.195, 3.532, 8.349], [9.348, 6.226, 9.876], [9.723, 2.414, 12.273], [0.163, 1.77, 13.383], [8.103, 6.125, 12.229], [1.057, 1.199, 8.697], [6.973, 10.341, 8.708], [4.412, 6.795, 5.372], [4.245, 4.676, 7.874], [9.366, 8.758, 5.52], [4.045, 2.17, 8.457], [3.989, 4.729, 15.009], [7.913, 9.271, 6.1], [8.308, 4.665, 6.277], [7.144, 5.593, 5.473], [2.264, 9.379, 8.848], [6.776, 3.861, 12.846], [2.872, 6.86, 6.092], [5.365, 10.351, 8.35], [4.515, 6.481, 9.861], [7.734, 9.245, 7.749], [3.899, 8.958, 10.765], [6.051, 6.814, 5.887], [0.103, 2.355, 10.879], [7.751, 3.126, 6.251], [8.223, 9.684, 11.601], [5.477, 1.474, 13.128], [1.352, 8.565, 13.654], [8.046, 5.241, 14.696], [1.903, 3.441, 7.337], [5.813, 8.555, 18.419], [0.908, 4.65, 6.814], [2.76, 6.947, 11.953], [4.623, 4.926, 16.428], [0.64, 10.018, 6.831], [0.274, 8.526, 6.34], [4.538, 0.976, 7.499], [1.478, 1.99, 10.072], [1.712, 7.989, 5.702], [9.513, 10.084, 12.511], [9.952, 1.094, 18.284], [2.597, 5.898, 22.684], [9.071, 9.986, 17.39], [10.57, 2.402, 22.477], [7.744, 7.674, 16.942], [2.598, 9.398, 22.686], [10.399, 1.984, 20.29], [10.092, 5.396, 20.347], [3.268, 2.503, 19.375], [7.598, 7.306, 19.021], [3.112, 6.329, 19.257], [4.063, 9.397, 24.084], [6.728, 0.654, 22.982], [7.843, 2.405, 22.684], [5.315, 5.903, 22.5], [6.728, 7.652, 22.982], [6.528, 3.893, 20.794], [5.358, 0.651, 24.456], [0.693, 2.034, 15.941], [8.174, 4.154, 24.501], [5.891, 9.525, 20.259], [1.205, 4.146, 20.86], [6.158, 5.829, 19.061], [7.84, 9.403, 22.687], [8.067, 9.302, 19.354], [4.063, 2.396, 24.084], [9.32, 2.402, 24.065], [10.612, 7.652, 24.431], [8.172, 0.655, 24.5], [10.569, 5.901, 22.477], [4.062, 5.897, 24.082], [5.315, 9.402, 22.501], [9.112, 7.177, 20.498], [6.61, 2.042, 16.524], [2.915, 7.646, 24.5], [0.794, 5.707, 18.848], [2.915, 4.147, 24.5], [5.359, 7.648, 24.457], [1.484, 0.647, 22.965], [1.967, 7.094, 16.643], [0.39, 10.384, 13.968], [1.483, 4.147, 22.962], [1.447, 0.595, 20.8], [2.915, 0.647, 24.505], [5.052, 2.322, 20.382], [9.32, 5.901, 24.064], [7.23, 4.047, 18.892], [9.12, 3.664, 20.016], [10.614, 4.149, 24.433], [4.282, 0.278, 19.994], [10.611, 0.652, 24.432], [5.359, 4.151, 24.458], [4.167, 8.181, 20.684], [5.316, 2.404, 22.501], [10.411, 8.59, 18.462], [1.263, 8.049, 20.742], [9.86, 9.11, 20.471], [8.302, 2.988, 17.351], [2.598, 2.396, 22.686], [4.796, 6.269, 20.459], [1.483, 7.648, 22.962], [9.319, 9.401, 24.064], [2.761, 9.537, 20.417], [7.842, 5.902, 22.685], [6.557, 7.615, 20.873], [4.584, 9.57, 15.923], [8.173, 7.652, 24.499], [6.728, 4.153, 22.983], [10.568, 9.402, 22.477], [10.25, 4.66, 16.362], [2.55, 9.143, 18.508], [3.982, 4.392, 20.597], [9.989, 7.129, 15.444], [7.038, 9.4, 12.662], [1.648, 7.445, 18.32], [8.163, 1.803, 12.199], [7.294, 0.178, 16.894], [6.046, 4.199, 16.845], [6.514, 0.783, 20.934], [9.327, 0.524, 20.819], [4.581, 9.344, 13.388], [10.238, 2.905, 17.141], [1.001, 3.08, 18.555], [2.514, 0.556, 14.338], [5.738, 8.215, 16.472], [4.325, 0.441, 14.352], [4.779, 1.599, 15.844], [2.705, 1.006, 17.316], [4.891, 6.588, 16.663], [1.276, 8.988, 11.11], [8.87, 6.039, 16.18], [2.581, 4.293, 19.223], [1.701, 5.51, 14.546], [6.064, 2.38, 18.662], [9.446, 3.976, 12.752], [8.629, 5.651, 18.321], [6.349, 7.886, 14.662]]}, "run_times": ["melt and quench of 2 cells with the learned potential PET-MAD, 64 runs (169 atoms): 2,035 to 5,130 s each on 4 vCPUs (AMD EPYC, Intel Xeon).", "r²SCAN relaxation, 128 runs (169 atoms): 124 to 1,449 s each on 16 vCPUs (AMD EPYC, Intel Xeon).", "HSE06 single point, 4 runs (169 atoms): 440 to 736 s each on 16 vCPUs (AMD EPYC, Intel Xeon)."]}